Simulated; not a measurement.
{"formula": "CuC3H6S3I", "space_group": "P-1", "property": "orbital make-up of the electronic states", "method": {"name": "r²SCAN+rVV10, with Löwdin's projections of the states", "program": "our DFT code", "known_error": "In our tests on 61 crystals, our DFT code and VASP agreed within 0.05 eV on a centre and 1 point on a share nine times in ten, but another choice of orbitals often changes a share by 10 to 60% of itself, and typically moves a centre by 0.1 eV, or by 0.3 for an early metal's d and 0.7 for a metal's p."}, "notes": ["Our DFT code projects the states on free atoms' orbitals, made orthogonal by Löwdin's method, and our own script averages over energy, so counts and shares are approximate.", "A shell's centre is the mean energy of the middle 80% of its filled states, over all its element's atoms, and its marks are the means around their 10% and 90% points. Its count includes its share of the bonds, so a formally empty shell has one too.", "Energies are from the valence-band top, and states are counted down to −12 eV, or −17 for C 2p, S 3p and I 5p. A shell may have gaps between its marks, so its centre is a mean and needn't be a level. Weight in a distant band can pull a mark far out, and the centre too.", "The shares of the highest filled and the lowest empty state are means over any states that are degenerate with them. Those within 0.3 eV can differ, since a flatter band nearby can outweigh that state.", "The rest of the states lies in shells that aren't named, such as most elements' outer s, or in no orbital, as between the atoms. Most metals' empty p shells aren't projected on, so their neighbours' counts and shares take in part of that weight.", "These states are calculated without spin–orbit coupling, which would split I 5p.", "The remaining notes are on the crystal's structure and ground state.", "r²SCAN binds monovalent Cu in halides too weakly against divalent Cu and the metal, by 0.3 to 0.5 eV for each Cu atom in our tests against measurement. So it makes the real CuCl, CuBr and CuI unstable, and halides with less Cu too stable.", "r²SCAN+rVV10 puts Cu's and Ag's filled d levels too high, so such a compound's gap is typically 0.6 to 1.1 eV too narrow, and can close."], "values": {"filled_shells": {"Cu 3d": {"electrons_per_atom": 9.8, "centre_eV": -1.59, "lower_mark_eV": -3.2, "upper_mark_eV": -0.5}, "C 2p": {"electrons_per_atom": 3.3, "centre_eV": null, "lower_mark_eV": null, "upper_mark_eV": -4.5}, "H 1s": {"electrons_per_atom": 0.6, "centre_eV": -6.55, "lower_mark_eV": -8.0, "upper_mark_eV": -4.1}, "S 3p": {"electrons_per_atom": 4.0, "centre_eV": null, "lower_mark_eV": null, "upper_mark_eV": -1.7}, "I 5p": {"electrons_per_atom": 5.5, "centre_eV": -2.84, "lower_mark_eV": -4.5, "upper_mark_eV": -0.5}}, "shares_within_0.3_eV_of_the_valence_band_top_percent": {"Cu 3d": 49, "I 5p": 36, "S 3p": 11, "C 2p": 1, "the rest": 3}, "shares_within_0.3_eV_of_the_conduction_band_bottom_percent": {"S 3p": 45, "C 2p": 40, "Cu 3d": 3, "H 1s": 2, "I 5p": 1, "the rest": 8}, "shares_of_the_highest_filled_state_percent": {"I 5p": 45, "Cu 3d": 44, "S 3p": 7, "C 2p": 1, "the rest": 2}, "shares_of_the_lowest_empty_state_percent": {"S 3p": 42, "C 2p": 40, "Cu 3d": 3, "H 1s": 3, "I 5p": 2, "the rest": 10}}, "structure": {"cell": {"a": 4.09, "b": 9.828, "c": 10.768, "alpha": 79.69, "beta": 77.7, "gamma": 77.94}, "sites": [["Cu", "2i", 0.234, 0.0608, 0.0812], ["C", "2i", 0.1052, 0.3051, 0.2614], ["C", "2i", 0.1448, 0.7538, 0.4768], ["C", "2i", 0.3496, 0.5516, 0.1715], ["H", "2i", 0.084, 0.2674, 0.5471], ["H", "2i", 0.1804, 0.5864, 0.1019], ["H", "2i", 0.2413, 0.836, 0.4046], ["H", "2i", 0.3395, 0.659, 0.4799], ["H", "2i", 0.4065, 0.6429, 0.2018], ["H", "2i", 0.417, 0.514, 0.8697], ["S", "2i", 0.0522, 0.8246, 0.6263], ["S", "2i", 0.1461, 0.4557, 0.3149], ["S", "2i", 0.2104, 0.2803, 0.1077], ["I", "2i", 0.2434, 0.0923, 0.8272]], "relaxed_in": "r²SCAN+rVV10", "starting_structure": "a measured one from the Crystallography Open Database"}, "ground_state": {"method": "r²SCAN+rVV10", "program": "our DFT code", "energy_above_hull_meV_per_atom": 90, "magnetic_order": "none"}, "notes_on_the_results": {"notes": ["Part of C 2p lies far down, among the s bands, which pull its lower mark down to −12.2 eV, and can pull its centre too, which comes out at −6.94 eV, so neither is given as a value.", "Part of S 3p lies far down, among the s bands, which pull its lower mark down to −9.0 eV, and can pull its centre too, which comes out at −4.33 eV, so neither is given as a value.", "The remaining notes are on the crystal's structure and ground state.", "Its volume ends 6% smaller than in the measured structure from which it began. The calculation leaves out thermal and zero-point expansion."]}, "run_times": {"this_property": ["Our DFT code, r²SCAN+rVV10 single point with density of states (28 atoms, 63 k-points, 504-point k-mesh for the density of states): 95 s on 16 vCPUs (AMD EPYC)."]}}